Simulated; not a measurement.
{"formula": "SrPtSb", "space_group": "P-6m2", "property": "electric field gradients and quadrupole couplings", "method": {"name": "r²SCAN+rVV10", "program": "dft", "known_error": "In our tests on 74 crystals, 83 quadrupole couplings of various elements lay typically 10% from the measured ones, and within 25% four times in five, though small ones can be far off."}, "notes": ["The gradients are for atoms at rest. Vzz is the tensor's principal value of largest size. A coupling is the size of eQVzz/h, for the isotope's tabulated quadrupole moment Q (Stone, IAEA, INDC(NDS)-0833, 2021).", "Spin–orbit coupling is left out, which can move the gradients at and beside Pt and Sb. In our tests it moved some heavy elements' by next to nothing, and Bi's in Bi₂Se₃ by over half.", "The remaining notes are on the crystal's structure and ground state.", "A real form can lie above another if it is made at high pressure or temperature. DFT can also misrank two forms, as r²SCAN puts rutile above anatase, and hcp Co above bcc."], "caution": "Some of these results are doubtful; see the notes after them.", "structure": {"cell": {"a": 4.514, "c": 4.512}, "sites": [["Sr", "1a", 0, 0, 0], ["Pt", "1d", "1/3", "2/3", 0.5], ["Sb", "1f", "2/3", "1/3", 0.5]], "relaxed_in": "r²SCAN+rVV10", "starting_structure": "a calculated one from the Materials Project"}, "values": {"sites": {"Sr": {"Vzz_1e21_V_per_m2": -1.94, "asymmetry": 0.0, "isotope": "87Sr", "quadrupole_coupling_size_MHz": 14.3, "highest_NQR_line_MHz": 2.38}, "Pt": {"Vzz_1e21_V_per_m2": null}, "Sb": {"Vzz_1e21_V_per_m2": -4.89, "asymmetry": 0.0, "Vzz_axis": "along c", "isotope": "121Sb", "quadrupole_coupling_size_MHz": 64.2, "highest_NQR_line_MHz": 19.3}}}, "ground_state": {"method": "r²SCAN+rVV10", "program": "dft", "energy_above_hull_meV_per_atom": 6, "magnetic_order": "none"}, "notes_on_the_results": {"notes": ["In 10²¹ V/m², Vzz comes out as +25.1 (asymmetry 0.00) at Pt. That isn't given as a value, since it's what is left of large parts that cancel, on which our codes have disagreed.", "At Sb, a coarser mesh of k-points changes the gradient by 13%.", "By Löwdin's projections, Sb's p orbital along the axis of Vzz holds 1.32 electrons, and the two across it 1.17 each on average. These counts move charge from anions to cations, so they compare only between sites with like neighbours, and to about 0.03 electron. So small an imbalance says little about the gradient.", "At Sr, a coarser mesh of k-points may change the gradient by up to a quarter, or by 0.04 × 10²¹ V/m² where it is small.", "The remaining notes are on the crystal's structure and ground state.", "The crystal lies 6 meV per atom above another structure of this formula, one from Alexandria in space group I4_1md."]}, "run_times": {"this_property": ["r²SCAN+rVV10 single point with electric field gradients (3 atoms, 25×25×25 k-mesh): 24 s on 16 vCPUs (AMD EPYC).", "r²SCAN+rVV10 single point with electric field gradients (3 atoms, 18×18×18 k-mesh): 33 s on 4 vCPUs (AMD EPYC).", "r²SCAN+rVV10 single point (3 atoms, 15×15×15 k-mesh): 20 s on 4 vCPUs (AMD EPYC).", "Together these used 9.9 vCPU-minutes."]}}